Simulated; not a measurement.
{"formula": "Ir4PdIn5", "space_group": "P4/mmm", "property": "relaxed structure and formation energy", "method": {"name": "r²SCAN", "program": "our DFT code", "known_error": "On alloys and other crystals with few anions or none in our tests, it missed measured formation enthalpies by 0.05 eV per atom and volumes by 1.5% on average. Its competing phases and elements may have used any of our builds. Put on one zero, their energies agreed within 0.13 meV per atom in nine of ten, but about one magnetic run in fifty ended in another state."}, "notes": ["The values with spin–orbit coupling rest on a further run, with no atom moved. All the others leave it out. In our tests on six compounds, our DFT code and VASP differed by 0.01 eV per atom on average in the coupling's effect on the formation energy.", "The hull is built from a list of measured and predicted phases of these elements, in the same method. Most of those were relaxed by a learned potential and then loosely by DFT, which in a few left the potential's cell as it was.", "In our tests the cohesive energies of 22 transition metals missed by 0.4 eV per atom on average, and a compound carries its elements' errors in proportion.", "The states at the Fermi level are averaged over about 0.1 eV.", "A label such as Ir1 counts that element's sites, in the structure's order.", "The formation energy is relative to fcc Ir, fcc Pd (ferromagnetic in r²SCAN, unlike the real metal; the moments lower that metal by about 10 meV per Pd atom) and tetragonal In.", "Our list of phases has no other structure of this formula, so none was compared."], "values": {"formation_energy_eV_per_atom": -0.239, "energy_above_hull_meV_per_atom": 48, "cohesive_energy_eV_per_atom": 4.7, "band_gap_eV": 0.0, "states_at_fermi_level_per_eV_per_atom": 0.3, "unenhanced_sommerfeld_coefficient_mJ_per_K2_per_mol_of_atoms": 0.7, "density_g_per_cm3": 14.25, "volume_Å3_per_atom": 16.89, "magnetic_order": "none", "formation_energy_with_spin_orbit_eV_per_atom": -0.217, "band_gap_with_spin_orbit_eV": 0.0, "states_at_fermi_level_with_spin_orbit_per_eV_per_atom": 0.3, "dimensions_of_bonding": 3, "is_polar": false, "nearest_neighbours_Å": {"Ir–In": 2.79, "Pd–In": 2.85}, "neighbours": {"Pd": "8 In at 2.85 Å and 4 Pd at 3.08 Å [cuboctahedron]", "Ir1": "8 In (4 at 2.79 and 4 at 2.82 Å) and 4 Ir at 3.08 Å [cuboctahedron]", "Ir2": "8 In (4 at 2.80 and 4 at 2.81 Å) and 4 Ir at 3.08 Å [cuboctahedron]", "In1": "8 Ir at 2.81 Å and 4 In at 3.08 Å", "In2": "4 Ir at 2.79 Å, 4 Pd at 2.85 Å and 4 In at 3.08 Å", "In3": "8 Ir (4 at 2.80 and 4 at 2.82 Å) and 4 In at 3.08 Å"}, "shortest_distances_of_other_pairs_Å": {"Pd–Ir": 3.59}, "lowest_mixture_of_other_formulas": [{"formula": "IrIn2", "space_group": "Fm-3m", "share_of_atoms": 0.525, "formation_energy_eV_per_atom": -0.282, "structure_is_from": "Alexandria"}, {"formula": "Pd2In3", "space_group": "P-3m1", "share_of_atoms": 0.25, "formation_energy_eV_per_atom": -0.556, "structure_is_from": "the Materials Project"}, {"formula": "Ir", "share_of_atoms": 0.225}], "energy_above_that_mixture_meV_per_atom": 48}, "structure": {"cell": {"a": 3.077, "c": 17.839}, "sites": [["Pd", "1a", 0, 0, 0], ["Ir", "2g", 0, 0, 0.2011], ["Ir", "2g", 0, 0, 0.4006], ["In", "1d", 0.5, 0.5, 0.5], ["In", "2h", 0.5, 0.5, 0.1036], ["In", "2h", 0.5, 0.5, 0.3019]], "relaxed_in": "r²SCAN", "before_relaxation": {"source": "a guess, made by putting other elements into a known structure and scaling its cell", "space_group": "P4/mmm", "cell": {"a": 3.219, "c": 16.823}, "sites": [["Pd", "1a", 0, 0, 0], ["Ir", "2g", 0, 0, 0.196], ["Ir", "2g", 0, 0, 0.3986], ["In", "1d", 0.5, 0.5, 0.5], ["In", "2h", 0.5, 0.5, 0.0945], ["In", "2h", 0.5, 0.5, 0.2971]]}}, "notes_on_the_results": {"notes": ["DFT reaches this structure both by itself and after a learned potential has taken the relaxation's first steps. No distortion of lower symmetry was looked for, except any that an order of spins or orbitals brings, so the crystal may be unstable against one.", "No lower state came from starting with parallel spins."]}, "run_times": {"relaxation_and_ground_state": ["The learned potential PET-MAD, first guess at the structure, which DFT may not use (10 atoms): 14 s on 4 vCPUs (AMD EPYC).", "Our DFT code, r²SCAN single point, 6 runs (10 atoms): from 10 s (196 k-points, light settings) to 20 s (196 k-points, spin-polarised, light settings) on 4 vCPUs (AMD EPYC), summing to 92 s.", "Our DFT code, r²SCAN relaxation, 2 runs (10 atoms): 10 s (288 k-points, 6 steps) and 12 s (512 k-points, 4 steps) on 16 vCPUs (AMD EPYC).", "Our DFT code, r²SCAN relaxation (10 atoms, 98 k-points, 6 steps): 11 s on 4 vCPUs (AMD EPYC).", "Our DFT code, r²SCAN single point with band energies (10 atoms, 324 k-points, bands at 162 k-points): 9 s on 16 vCPUs (AMD EPYC).", "Our DFT code, r²SCAN single point with density of states (10 atoms, 100 k-points, 800-point k-mesh for the density of states): 13 s on 4 vCPUs (AMD EPYC).", "Our DFT code, r²SCAN+SOC single point with density of states (10 atoms, 100 k-points, 800-point k-mesh for the density of states): 28 s on 16 vCPUs (AMD EPYC).", "Together these used 24 vCPU-minutes."]}}